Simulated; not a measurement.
{"formula": "CdCl2", "space_group": "R-3m", "property": "Seebeck coefficient against doping and temperature", "of": {"carriers": "electrons"}, "method": {"name": "Boltzmann equation at a constant relaxation time, on r²SCAN's bands with spin–orbit coupling and without rVV10", "program": "The DFT code and BoltzTraP2 26.3.1", "known_error": "In our only tests with gaps over 1 eV in r²SCAN, on three oxides and TiCoSb, whose gaps reach 2.2 eV, it fell short of all 14 measured coefficients, typically by a third."}, "notes": ["BoltzTraP2 interpolated the bands from 267 k-points that symmetry leaves distinct, and misses further points near the edges by about 1 meV.", "Each mass is that of one parabolic band with as many electrons and the same conductivity or Seebeck coefficient.", "The values without an axis are for grains of all orientations side by side.", "While one sign of carrier conducts, the coefficient depends on how the relaxation time changes with energy, and not on its length. The second set of values has scattering in proportion to the density of states, which in doped crystals missed measurements by more, nearly always falling short, and sometimes had the wrong sign.", "The highest power factor is sought among the dopings of 10¹⁷ to 10²¹ per cm³ that give the coefficient the carriers' own sign, and leave the Fermi level within 0.5 eV of the gap.", "Doping only moves the Fermi level in the static crystal's bands, which is crude at 10²¹ per cm³. Phonon drag and polarons are left out, and whether the crystal can be so doped or so heated isn't calculated.", "The remaining notes are on the crystal's structure and ground state.", "The gap of a halide in r²SCAN+rVV10 is typically 25 to 35% too narrow, by our tests."], "caution": "Some of these results are doubtful; see the notes after them.", "values": {"net_doping_per_cm3": [1e+18, 1e+19, 1e+20, 1e+21], "seebeck_coefficient_microvolt_per_K": {"300 K": [-371, -184, -54, null], "600 K": [-461, -267, -102, null], "900 K": [-515, -319, -141, null]}, "seebeck_coefficient_with_scattering_by_density_of_states_microvolt_per_K": {"300 K": [-321, -142, -32, null], "600 K": [-410, -219, -65, null], "900 K": [-462, -267, -95, null]}, "seebeck_coefficient_by_axis_microvolt_per_K": {"a": {"300 K": [-371, -184, -55, null], "600 K": [-462, -268, -103, null], "900 K": [-516, -320, -142, null]}, "c": {"300 K": [-370, -183, -54, null], "600 K": [-460, -266, -101, null], "900 K": [-514, -318, -140, null]}}, "conductivity_over_relaxation_time_1e18_per_ohm_m_s": {"300 K": [0.072, 0.71, 6.5, null], "600 K": [0.069, 0.68, 6.4, null], "900 K": [0.066, 0.65, 6.2, null]}, "conductivity_over_relaxation_time_by_axis_1e18_per_ohm_m_s": {"a": {"300 K": [0.075, 0.74, 6.9, null], "600 K": [0.072, 0.71, 6.7, null], "900 K": [0.069, 0.69, 6.5, null]}, "c": {"300 K": [0.065, 0.64, 5.9, null], "600 K": [0.062, 0.61, 5.7, null], "900 K": [0.059, 0.59, 5.5, null]}}, "fermi_level_above_the_conduction_band_bottom_eV": {"300 K": [-0.04, 0.03, 0.19, null], "600 K": [-0.15, -0.02, 0.18, null], "900 K": [-0.27, -0.09, 0.16, null]}, "conductivity_mass_in_electron_masses": {"300 K": [0.39, 0.4, 0.43, null], "600 K": [0.41, 0.41, 0.44, null], "900 K": [0.43, 0.43, 0.46, null]}, "seebeck_mass_in_electron_masses": {"300 K": [0.38, 0.39, 0.4, null], "600 K": [0.39, 0.39, 0.4, null], "900 K": [0.4, 0.4, 0.4, null]}, "highest_power_factor_over_relaxation_time_1e10_W_per_m_K2_s": {"300 K": 2.5, "600 K": 7.0, "900 K": 12}, "doping_at_that_power_factor_per_cm3": {"300 K": 2e+19, "600 K": 6e+19, "900 K": 1e+20}, "seebeck_coefficient_at_that_power_factor_microvolt_per_K": {"300 K": -130, "600 K": -135, "900 K": -139}, "gap_of_these_bands_eV": 4.15}, "structure": {"cell": {"a": 3.833, "c": 17.45}, "sites": [["Cd", "3a", 0, 0, 0], ["Cl", "6c", 0, 0, 0.2511]], "relaxed_in": "r²SCAN+rVV10", "starting_structure": "a measured one from the Crystallography Open Database"}, "ground_state": {"method": "r²SCAN+rVV10", "program": "dft", "energy_above_hull_meV_per_atom": 0, "magnetic_order": "none"}, "notes_on_the_results": {"notes": ["The bands have a gap of 4.15 eV, against a gap of 4.16 eV without spin–orbit coupling.", "Within 0.3 eV of their bottom, the conduction bands have minima at Γ (one valley).", "A null Seebeck coefficient at one doping is where the Fermi level would lie over 0.5 eV beyond the gap, which wasn't calculated."]}, "run_times": {"this_property": ["r²SCAN single point, 2 runs (3 atoms): 4 s (196 k-points) and 5 s (500 k-points) on 4 vCPUs (AMD EPYC).", "r²SCAN single point with band energies, 2 runs (3 atoms, 196 k-points): 4 s (bands at 9 k-points) and 7 s (bands at 98 k-points) on 4 vCPUs (AMD EPYC).", "r²SCAN+SOC single point with band energies, 2 runs (3 atoms, 196 k-points): 7 s (bands at 22 k-points) and 10 s (bands at 58 k-points) on 4 vCPUs (AMD EPYC).", "r²SCAN+SOC single point with band energies (3 atoms, 196 k-points, bands at 227 k-points): 7 s on 16 vCPUs (AMD EPYC).", "BoltzTraP2, band interpolation and Boltzmann transport (3 atoms, 6 bands, 267 irreducible k-points): 10 s on 4 vCPUs (Intel Xeon).", "BoltzTraP2, band interpolation and search for valleys (3 atoms, 6 bands, 267 irreducible k-points): 5 s on 4 vCPUs (Intel Xeon).", "Together these used 5.3 vCPU-minutes."]}}